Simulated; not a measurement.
{"property": "core-level binding energies and their shifts (XPS)", "surface": "Si(111), with one OH on each top Si atom", "species": "What this step leaves on the surface.", "step": "First ligand exchange, on Si(111), with one OH on each top Si atom: HfCl₄ binds at O–H and loses Cl as HCl", "equation": "O–H* + HfCl₄ → O–HfCl₃* + HCl", "notation": "A star marks what is bound to the surface.", "molecules": ["HfCl₄, hafnium tetrachloride", "HCl, hydrogen chloride"], "structure_from": "r²SCAN+rVV10 in our DFT code relaxed it, after a search with a learned potential. In that functional the step's energy is -1.06 eV, where a negative one is downhill. That doesn't show that the step occurs, and the product may have lower forms.", "series": ["Core levels after a step on several surfaces: HfCl₄ binds at X–H and loses Cl as HCl, changing the surface", "Core levels after a step on Si(111), with one OH on each top Si atom: MCl₄ binds at O–H and loses Cl as HCl, changing the central atom M", "Core levels after a step on Si(111), with one OH on each top Si atom: HfL₄ binds at O–H and loses L as HL, changing the ligand L"], "slab": "The slab was cut from the bulk crystal, with 3 bilayers and an H-capped back. The lowest bilayer and its H are held. The best arrangements from annealing with the learned potential PET-MAD-S were at most 0.01 eV lower in DFT. Here its cell has 54 Si, 9 O, 17 H, Hf and 3 Cl in all, on 1.15 nm², which makes 0.87 of the added species per nm². The full, ordered layer is an idealised ending.", "definition": "A binding energy is the energy that takes one electron out of that atom's core shell, with the other electrons relaxed and the nuclei held, as in the main line of an X-ray photoelectron spectrum (XPS). It counts from the clean face's vacuum level, with the substrate's own lines held where they are on the clean face, as spectra are aligned in practice. A measured spectrum counts from the sample's Fermi level, and so lies several eV lower, so it's the distances between the lines here, the substrate's included, that compare with one. A shift is this line less the other, so that a positive one is a higher binding energy. Its initial-state part is the change in the depth of the shell's Kohn–Sham level without a hole, and its final-state part is the rest, which is negative where the hole is better screened. Satellites, multiplets and vibrations are left out.", "method": "Plane-wave PAW DFT in VASP 6.6.1, in r²SCAN, HSE06 and PBEsol, all on that one structure, with a cutoff of 450 eV, real-space projectors, Gaussian smearing of 0.05 eV, a shifted 2×2 mesh, and the Coulomb kernel cut off across the vacuum. The PAW files are Si_GW, O, H, Hf_sv_GW and Cl_GW. Each energy is the difference of two self-consistent total energies, with and without the hole (ΔSCF). The hole is spherical and has no spin, and the rest of the core is frozen. The runs have no spin. The electron leaves the slab. Our own classical correction turns the thin slab, with a hole in every cell, into a thick solid with one hole. It treats the hole as a charge in a layered dielectric (after Komsa and Pasquarello, Phys. Rev. Lett. 110, 095505, 2013), whose permittivity is the slab's own answer to a field in r²SCAN. With a hole the bands' fillings are held, with few or no empty bands, so VASP's warnings of too few bands and of their order are expected. The energy is minimised until a step gains under 3 meV, or for at most 16 steps (twice, if those still gain over 30), in PBEsol from the ground state's orbitals, and then in each other functional from the last one's. That aims at the state which grows out of the ground state, though where the hole pulls an empty level down, electrons can drift into it. HSE06 took one point of that mesh, plus r²SCAN's change from there to the whole mesh. Charges are Bader's, from critic2, and count the hole's own. They're only a rough guide to a shift, since a hole makes its atom's basin swell, and the border between two atoms of one element moves easily. So a species' gain of Bader electrons overstates what the hole draws from the slab, most of all where its atom is bonded to the surface. A bond here is a distance within about 0.4 Å of the sum of two covalent radii.", "scale": "The calculation gives only differences, so each functional is made to match one measured line of each element, which no shift depends on: Hf 4f7/2 at 14.2 eV from the Fermi level in hafnium (as given by the X-Ray Data Booklet), with HSE06 made to match r²SCAN on HfCl4 gas instead; Cl 2p3/2 at 207.39 eV in HCl gas (as given by Beach, 1985); O 1s at 539.9 eV in H2O gas (as given by Ozaki et al., 2016); Si 2p3/2 at 107.1 eV in SiH4 gas (our estimate from the 107.3 eV that Ozaki et al., 2016 give for Si 2p, which we take for the doublet's centre). ", "known_errors": "Our lab check was on bare and ended faces of Si, Ge, diamond and SiC, small organic molecules on Si and Ge, and bare III–V faces. r²SCAN missed 31 measured shifts between two lines of one element in one sample by 0.12 eV on average, or 25% of their mean size (HSE06 by 0.12 eV and PBEsol by 0.14 eV), and by 0.6 at most, and had the right sign in 24 of the 25 of 0.2 eV or more. It missed 6 distances between lines of unlike elements by 0.17 eV on average, or 0.06% (HSE06 by 0.16 eV and PBEsol by 0.24 eV), and by 0.3 at most. In a change of those from one species or surface to another it missed by 0.23 eV, or 25% of the changes' mean size. That met our own marks. It had no case like this one, with such a species on this sort of substrate, so these values' errors may be larger. A transition metal's own line in a compound is less sure: r²SCAN missed 6 measured shifts of Ti, Cr, Fe and Co between gases by 0.45 eV on average, or 18% (HSE06 by 0.30 eV). The scale of Hf is set in a metallic crystal, and carries over to other materials less well. On such scales r²SCAN's binding energies of gases were off from measurements by -0.1 to +0.1 eV for Sn, -1.2 to -0.3 eV for Ti, -1.1 to -0.3 eV for Cr, +0.3 to +0.4 eV for Fe and +0.2 to +0.9 eV for Co (at most 0.3%), and no other element was tested. A distance between such a line and another element's has that error too, and shifts between like compounds should be surer. On the molecules by which we chose the PAW files, r²SCAN's shifts differed on average from those of all-electron PySCF, whose whole core relaxes, by 0.04 eV for Hf (2%; 3 molecules; 0.25 eV in the final-state part alone), 0.09 eV for Cl (3%; 7 molecules; 0.03 eV in the final-state part alone), 0.03 eV for O (2%; 8 molecules; 0.05 eV in the final-state part alone) and 0.18 eV for Si (7%; 6 molecules; 0.11 eV in the final-state part alone). In tests on a few insulators and semiconductors, a line moved by 0.03 eV on average and 0.16 at most with the holes twice as far apart, at the same coverage (21 holes, in PBEsol); by 0.03 eV on average and 0.10 at most with a thicker slab (9 holes, in PBEsol); by 0.01 eV on average and 0.08 at most with a finer k-mesh (15 holes, in PBEsol); by 0.03 eV on average and 0.13 at most with a cutoff of 600 eV and exact projectors (9 holes, in r²SCAN). No shift of a surface species from a free molecule was checked against measurements, and such a one also has the error of the face's vacuum level. The lines are for this coverage, and include the field of the species in the other cells. In three PBEsol tests outside metals, a quarter of the coverage moved a line by 0.14 to 0.37 eV, or 14 to 27% of the species' change to the vacuum level. A line also depends on its structure: bonds 0.02 Å shorter moved one molecule's Hf 4f by 0.22 eV.", "substrate": {"about": "Its own lines are of a hole on one atom near the clean slab's middle, which is only 5 Å under its outermost atoms, moved by their initial-state shifts to the mean of that element's atoms there.", "binding_energy_eV": {"Si 2p3/2": {"r²SCAN": 103.62, "HSE06": 103.79, "PBEsol": 103.75}}, "electronic_permittivity_in_the_slab's_middle_in_r²SCAN": 11.0, "change_of_the_vacuum_level_from_the_clean_face's_in_r²SCAN_eV": 1.41}, "lines": [{"line": "Hf 4f7/2", "atom": "Hf1", "which_is": "Hf in Cl3Hf, bonded to 3 Cl, and to 3 O of the surface", "atoms_like_it_with_itself": 1, "bond_lengths_ang": {"Cl": [2.33, 2.38, 2.49], "surface O": [1.96, 2.32, 2.33]}, "height_over_the_clean_face's_outermost_heavy_atom_ang": 1.2, "doubt": "Its energy was slow to settle, probably as electrons drifted into a level that the hole pulls down. So every functional's value may include some or all of that transfer, and a measured line may be split, or lie higher. ", "binding_energy_eV": {"r²SCAN": 21.36, "HSE06": 21.4, "PBEsol": 20.94}, "shifts": [{"from": "free HfCl4's Hf bonded to 4 Cl", "eV": {"r²SCAN": -2.91, "HSE06": -2.87, "PBEsol": -2.95}, "initial-state_part_in_r²SCAN_eV": -1.42, "final-state_part_in_r²SCAN_eV": -1.49}], "in_r²SCAN": {"bader_charge_without_and_with_the_hole_e": [2.51, 2.54], "species'_gain_of_bader_electrons_with_the_hole": 0.43, "correction_for_the_hole's_images_already_included_eV": 3.01}}, {"line": "Cl 2p3/2", "atom": "Cl2", "which_is": "Cl in Cl3Hf, bonded to Hf", "atoms_like_it_with_itself": 3, "bond_lengths_ang": {"Hf": [2.33]}, "height_over_the_clean_face's_outermost_heavy_atom_ang": 2.6, "binding_energy_eV": {"r²SCAN": 202.98, "HSE06": 203.01, "PBEsol": 203.01}, "shifts": [{"from": "free HfCl4's Cl bonded to Hf", "eV": {"r²SCAN": -3.14, "HSE06": -3.14, "PBEsol": -3.13}, "initial-state_part_in_r²SCAN_eV": -1.92, "final-state_part_in_r²SCAN_eV": -1.22}], "in_r²SCAN": {"bader_charge_without_and_with_the_hole_e": [-0.61, 0.1], "species'_gain_of_bader_electrons_with_the_hole": 0.19, "range_of_the_like_atoms'_initial-state_shifts_from_this_one_eV": [-0.09, 0.17], "correction_for_the_hole's_images_already_included_eV": 3.23}}, {"line": "O 1s", "atom": "O3", "which_is": "surface O bonded to H and Si, and to Hf of the species", "atoms_like_it_with_itself": 2, "bond_lengths_ang": {"H": [0.97], "Si": [1.72], "species Hf": [2.32]}, "height_over_the_clean_face's_outermost_heavy_atom_ang": -0.1, "binding_energy_eV": {"r²SCAN": 537.21, "HSE06": 537.22, "PBEsol": 537.1}, "in_r²SCAN": {"bader_charge_without_and_with_the_hole_e": [-1.51, -0.94], "range_of_the_like_atoms'_initial-state_shifts_from_this_one_eV": [0.0, 0.07], "correction_for_the_hole's_images_already_included_eV": 2.75}}, {"line": "O 1s", "atom": "O4", "which_is": "surface O bonded to Si, and to Hf of the species", "atoms_like_it_with_itself": 1, "bond_lengths_ang": {"Si": [1.65], "species Hf": [1.96]}, "height_over_the_clean_face's_outermost_heavy_atom_ang": -0.1, "binding_energy_eV": {"r²SCAN": 534.92, "HSE06": 534.91, "PBEsol": 534.98}, "in_r²SCAN": {"bader_charge_without_and_with_the_hole_e": [-1.44, -0.86], "correction_for_the_hole's_images_already_included_eV": 2.79}}], "agreement_of_the_functionals": {"shifts_whose_sign_they_agree_on": 2, "shifts_whose_sign_they_disagree_on": 0, "their_mean_span": "0.05 eV, or 2% of the shifts' mean size"}, "clean_face's_top_atoms'_binding_energies_in_r²SCAN_eV": ["O bonded to H and Si, 0.0 Å deep: 536.43"], "structure": {"about": "In Å, with z along the outward normal. The atoms with lines are numbered, and the rest of the species and the slab's nearest atoms follow.", "cell_ang": [[11.531, 0.0, 0.0], [-5.766, 9.986, 0.0], [0.0, 0.0, 23.0]], "atoms": ["Hf1 0.00 0.00 0.00", "Cl2 -1.70 0.77 1.41", "O3 1.52 -1.12 -1.35", "O4 -0.01 1.41 -1.35", "Cl 1.93 0.78 1.14", "Cl 0.00 -2.32 0.89", "H 1.94 -1.78 -0.79", "Si -0.06 1.92 -2.92", "Si 1.82 -1.27 -3.04", "H 0.03 -4.04 -0.63", "O -1.61 -1.04 -1.32", "H 3.23 1.66 -0.64", "H -2.13 -1.61 -0.72", "Si -0.05 -0.19 -3.92", "O -0.03 -4.82 -1.21", "O 3.89 2.10 -1.20", "Si 1.86 -3.54 -3.67", "Si 3.81 -0.18 -3.66", "Si 1.85 3.12 -3.64", "Si -1.98 3.14 -3.57"]}, "run_times": ["the ground state of a slab in VASP, in PBEsol and then r²SCAN, with its answer to a field (84 atoms): 432 s on 16 vCPUs (AMD EPYC).", "the ground state of a slab in VASP, in PBEsol and then r²SCAN and then HSE06 (84 atoms): 598 s on 16 vCPUs (AMD EPYC).", "a core hole of a slab in VASP, in PBEsol and then r²SCAN, 4 runs (84 atoms): 373 to 502 s each on 16 vCPUs (AMD EPYC, Intel Xeon).", "a core hole of a slab in VASP, in PBEsol and then r²SCAN and then HSE06, 4 runs (84 atoms): 421 to 670 s each on 16 vCPUs (AMD EPYC)."]}